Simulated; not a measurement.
{"series": "Ions by the loss of OMe from Hf(NMe2)ₙ(OMe), in the gas", "what_changes": "the number of NMe2 ligands, n", "about": "These values are gathered from the members' own records, and the series may have further members that aren't given here. A pair of members is compared in the methods that have both. The methods disagree on it if two put it in opposite orders, each by more than any stated margin, and it's otherwise too close to tell if one is within that margin. Signs are counted likewise. A percentage is null where the mean size is within the margin. Agreement between methods doesn't show that they're right.", "quantities": [{"quantity": "the threshold at 0 K of dissociative attachment, with the electron on what is lost, in eV", "methods_and_checks": ["A threshold is the least energy that an electron has to bring for the parts at rest, with no barrier or resonance calculated, and a negative one means that the step gives out energy. Single points in PySCF, in a triple-zeta basis with diffuse functions (quadruple zeta for CCSD(T)), on ωB97X-D3(BJ) structures, with a shared spin–orbit shift and, unless the value is vertical, zero-point energy. A member may never have been made. Each ion has the lowest form that any start reached. Other isomers weren't searched for, and may lie lower. Thresholds of attachment aren't checked against measurements."], "members": [{"member": "e⁻ + Hf(OMe) → Hf + OCH3⁻", "note": "One determinant may give only part of the spin–orbit lowering of the free Hf, so thresholds that produce it may be too high.", "ωB97M-V": 3.69, "PBE0-D3(BJ)": 3.7, "r²SCAN-D4": 3.73, "B2GP-PLYP-D3(BJ)": 3.8, "CCSD(T)": 3.79}, {"member": "e⁻ + Hf(NMe2)(OMe) → Hf(NMe2) + OCH3⁻", "ωB97M-V": 3.63, "PBE0-D3(BJ)": 3.58, "r²SCAN-D4": 3.47, "B2GP-PLYP-D3(BJ)": 3.76, "CCSD(T)": 3.74}, {"member": "e⁻ + Hf(NMe2)2(OMe) → Hf(NMe2)2 + OCH3⁻", "ωB97M-V": 3.37, "PBE0-D3(BJ)": 3.53, "r²SCAN-D4": 3.75, "B2GP-PLYP-D3(BJ)": 3.5}, {"member": "e⁻ + Hf(NMe2)3(OMe) → Hf(NMe2)3 + OCH3⁻", "ωB97M-V": 3.84, "PBE0-D3(BJ)": 3.67, "r²SCAN-D4": 3.65, "B2GP-PLYP-D3(BJ)": 3.86}], "agreement": {"margin": 0.05, "all methods": {"on_each_member's_sign": {"agree": 4, "disagree": 0}, "on_each_pair's_order": {"agree": 1, "disagree": 3, "too_close_to_tell": 2}}, "PBE0-D3(BJ) against ωB97M-V": {"on_each_member's_sign": {"agree": 4, "disagree": 0}, "on_each_pair's_order": {"agree": 4, "disagree": 0, "too_close_to_tell": 2}, "mean_difference": -0.0125, "mean_absolute_difference_as_percent_of_the_mean_size": 2.7, "mean_absolute_difference_in_changes_between_members_as_percent_of_their_mean_size": 71.4}, "r²SCAN-D4 against ωB97M-V": {"on_each_member's_sign": {"agree": 4, "disagree": 0}, "on_each_pair's_order": {"agree": 2, "disagree": 3, "too_close_to_tell": 1}, "mean_difference": 0.0175, "mean_absolute_difference_as_percent_of_the_mean_size": 5.3, "mean_absolute_difference_in_changes_between_members_as_percent_of_their_mean_size": 129.9}, "B2GP-PLYP-D3(BJ) against ωB97M-V": {"on_each_member's_sign": {"agree": 4, "disagree": 0}, "on_each_pair's_order": {"agree": 5, "disagree": 0, "too_close_to_tell": 1}, "mean_difference": 0.0975, "mean_absolute_difference_as_percent_of_the_mean_size": 2.7, "mean_absolute_difference_in_changes_between_members_as_percent_of_their_mean_size": 23.8}, "CCSD(T) against ωB97M-V": {"on_each_member's_sign": {"agree": 2, "disagree": 0}, "on_each_pair's_order": {"agree": 0, "disagree": 0, "too_close_to_tell": 1}, "mean_difference": 0.105, "mean_absolute_difference_as_percent_of_the_mean_size": 2.9, "mean_absolute_difference_in_changes_between_members_as_percent_of_their_mean_size": 16.7}}}, {"quantity": "the threshold at 0 K of dissociative ionisation, in eV", "methods_and_checks": ["A threshold is the least energy that an electron has to bring for the parts at rest, with no barrier or resonance calculated, and a negative one means that the step gives out energy. Single points in PySCF, in a triple-zeta basis with diffuse functions (quadruple zeta for CCSD(T)), on ωB97X-D3(BJ) structures, with a shared spin–orbit shift and, unless the value is vertical, zero-point energy. A member may never have been made. Each ion has the lowest form that any start reached. Other isomers weren't searched for, and may lie lower. The check that follows covers only the members that are marked as within it. On 16 measured thresholds of dissociative ionisation (of halomethanes, three hydrides and three carbonyls), ωB97M-V is off by a mean of 0.25 eV (2.1%), which passes the limit of 3% that was set beforehand, as do its trends."], "members": [{"member": "e⁻ + Hf(OMe) → Hf⁺ + OCH3 + 2 e⁻", "note": "In ωB97M-V, Hf⁺ is a mixture of spins (⟨S²⟩ is 0.91, against 0.75 for a pure doublet), and no energy is corrected for that. One determinant may give only part of the spin–orbit lowering of the free Hf⁺, so thresholds that produce it may be too high.", "ωB97M-V": 11.6, "PBE0-D3(BJ)": 11.65, "r²SCAN-D4": 11.66, "B2GP-PLYP-D3(BJ)": 11.8, "CCSD(T)": 11.76}, {"member": "e⁻ + Hf(NMe2)(OMe) → Hf(NMe2)⁺ + OCH3 + 2 e⁻", "note": "In the reference determinant of CCSD(T), Hf(NMe2)⁺ is a mixture of spins (⟨S²⟩ is 0.42, against 0.00 for a pure singlet), which makes CCSD(T) less sure.", "ωB97M-V": 10.99, "PBE0-D3(BJ)": 10.86, "r²SCAN-D4": 10.73, "B2GP-PLYP-D3(BJ)": 11.06, "CCSD(T)": 11.21}, {"member": "e⁻ + Hf(NMe2)2(OMe) → Hf(NMe2)2⁺ + OCH3 + 2 e⁻", "ωB97M-V": 10.7, "PBE0-D3(BJ)": 10.51, "r²SCAN-D4": 10.58, "B2GP-PLYP-D3(BJ)": 10.72}, {"member": "e⁻ + Hf(NMe2)3(OMe) → Hf(NMe2)3⁺ + OCH3 + 2 e⁻", "ωB97M-V": 10.53, "PBE0-D3(BJ)": 10.29, "r²SCAN-D4": 10.28, "B2GP-PLYP-D3(BJ)": 10.53}], "agreement": {"margin": 0.05, "all methods": {"on_each_member's_sign": {"agree": 4, "disagree": 0}, "on_each_pair's_order": {"agree": 6, "disagree": 0}}, "PBE0-D3(BJ) against ωB97M-V": {"on_each_member's_sign": {"agree": 4, "disagree": 0}, "on_each_pair's_order": {"agree": 6, "disagree": 0}, "mean_difference": -0.127, "mean_absolute_difference_as_percent_of_the_mean_size": 1.4, "mean_absolute_difference_in_changes_between_members_as_percent_of_their_mean_size": 26.6}, "r²SCAN-D4 against ωB97M-V": {"on_each_member's_sign": {"agree": 4, "disagree": 0}, "on_each_pair's_order": {"agree": 6, "disagree": 0}, "mean_difference": -0.142, "mean_absolute_difference_as_percent_of_the_mean_size": 1.6, "mean_absolute_difference_in_changes_between_members_as_percent_of_their_mean_size": 31.1}, "B2GP-PLYP-D3(BJ) against ωB97M-V": {"on_each_member's_sign": {"agree": 4, "disagree": 0}, "on_each_pair's_order": {"agree": 6, "disagree": 0}, "mean_difference": 0.0725, "mean_absolute_difference_as_percent_of_the_mean_size": 0.7, "mean_absolute_difference_in_changes_between_members_as_percent_of_their_mean_size": 18.6}, "CCSD(T) against ωB97M-V": {"on_each_member's_sign": {"agree": 2, "disagree": 0}, "on_each_pair's_order": {"agree": 1, "disagree": 0}, "mean_difference": 0.19, "mean_absolute_difference_as_percent_of_the_mean_size": 1.7, "mean_absolute_difference_in_changes_between_members_as_percent_of_their_mean_size": 9.8}}}, {"quantity": "the threshold at 0 K of dissociative attachment, with the electron on what remains, in eV", "methods_and_checks": ["A threshold is the least energy that an electron has to bring for the parts at rest, with no barrier or resonance calculated, and a negative one means that the step gives out energy. Single points in PySCF, in a triple-zeta basis with diffuse functions (quadruple zeta for CCSD(T)), on ωB97X-D3(BJ) structures, with a shared spin–orbit shift and, unless the value is vertical, zero-point energy. A member may never have been made. Each ion has the lowest form that any start reached. Other isomers weren't searched for, and may lie lower. Thresholds of attachment aren't checked against measurements."], "members": [{"member": "e⁻ + Hf(NMe2)2(OMe) → Hf(NMe2)2⁻ + OCH3", "ωB97M-V": 4.92, "PBE0-D3(BJ)": 4.81, "r²SCAN-D4": 4.9, "B2GP-PLYP-D3(BJ)": 5.06}, {"member": "e⁻ + Hf(NMe2)3(OMe) → Hf(NMe2)3⁻ + OCH3", "ωB97M-V": 5.18, "PBE0-D3(BJ)": 4.95, "r²SCAN-D4": 4.95, "B2GP-PLYP-D3(BJ)": 5.15}], "agreement": {"margin": 0.05, "all methods": {"on_each_member's_sign": {"agree": 2, "disagree": 0}, "on_each_pair's_order": {"agree": 0, "disagree": 0, "too_close_to_tell": 1}}, "PBE0-D3(BJ) against ωB97M-V": {"on_each_member's_sign": {"agree": 2, "disagree": 0}, "on_each_pair's_order": {"agree": 1, "disagree": 0}, "mean_difference": -0.17, "mean_absolute_difference_as_percent_of_the_mean_size": 3.4, "mean_absolute_difference_in_changes_between_members_as_percent_of_their_mean_size": 46.2}, "r²SCAN-D4 against ωB97M-V": {"on_each_member's_sign": {"agree": 2, "disagree": 0}, "on_each_pair's_order": {"agree": 0, "disagree": 0, "too_close_to_tell": 1}, "mean_difference": -0.125, "mean_absolute_difference_as_percent_of_the_mean_size": 2.5, "mean_absolute_difference_in_changes_between_members_as_percent_of_their_mean_size": 80.8}, "B2GP-PLYP-D3(BJ) against ωB97M-V": {"on_each_member's_sign": {"agree": 2, "disagree": 0}, "on_each_pair's_order": {"agree": 1, "disagree": 0}, "mean_difference": 0.055, "mean_absolute_difference_as_percent_of_the_mean_size": 1.7, "mean_absolute_difference_in_changes_between_members_as_percent_of_their_mean_size": 65.4}}}]}